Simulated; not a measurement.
{"formula": "FeGaF6", "space_group": "R-3", "property": "magnetic ordering temperature, exchange couplings and magnons", "method": {"name": "r²SCAN+U (U = 2.5 eV on Fe) fit to collinear orders' energies, with a classical Monte Carlo", "program": "The DFT code and UppASD 6.0.2", "known_error": "On oxides and fluorides with a U it was mostly too low, and came within a quarter of the measured ordering temperature for 7 of 9 in our first test but only 1 of 11 in a second, where it gave 0.1 to 2 times the measured one, and it was far too high for a ferromagnetic iodide."}, "notes": ["These values belong to the calculated collinear order, which may well not be the real one, and another order would have others.", "The couplings are from the energies of collinear orders, with the relaxed crystal held. 20 runs were made, in cells of up to 32 atoms. The k-meshes have 24 to 60 points.", "The model leaves out anisotropy, which can hold a collinear order against a small gain.", "The Curie–Weiss temperature is much rougher than an ordering temperature, and can have the wrong sign where couplings compete.", "A coupling's neighbours are the number of such pairs that an atom of its first site has, on average.", "With the same couplings, quantum spins S would have mean-field and Curie–Weiss temperatures (S + 1)/S times as large as these classical ones.", "With a U the couplings and magnons may still be too strong. Classical spins order too low, which can hide that in the temperature.", "The remaining notes are on the crystal's structure and ground state.", "In our tests on five chlorides and bromides, the gap in r²SCAN with a U was up to 1.5 eV too narrow. We have tested no fluoride, whose gap may be several eV too narrow.", "r²SCAN+U can choose the wrong magnetic order, or give one to a crystal that really has none."], "caution": "Some of these results are doubtful; see the notes after them.", "structure": {"cell": {"a": 5.016, "c": 13.287}, "sites": [["Fe", "3a", 0, 0, 0], ["Ga", "3b", 0, 0, 0.5], ["F", "18f", 0.005, 0.3865, 0.2489]], "relaxed_in": "r²SCAN+U (U = 2.5 eV on Fe)", "starting_structure": "a calculated one from the Alexandria database"}, "values": {"neel_temperature_K": null, "mean_field_temperature_K": null, "curie_weiss_temperature_K": -26, "model_keeps_the_order": false, "magnon_bandwidth_meV": null, "mean_spins_with_what_they_induce_μB": {"Fe": 5.0}, "chief_couplings": [{"pair": "Fe–Fe", "distance_Å": 5.02, "neighbours": 6, "spins": "67% opposed", "J_meV": -0.38}, {"pair": "Fe–Fe", "distance_Å": 5.29, "neighbours": 6, "spins": "67% opposed", "J_meV": -0.74}, {"pair": "Fe–Fe", "distance_Å": 7.29, "neighbours": 6, "spins": "parallel", "J_meV": 0.01}]}, "ground_state": {"method": "r²SCAN+U", "program": "dft", "energy_above_hull_meV_per_atom": 7, "magnetic_order": "antiferromagnetic"}, "notes_on_the_results": {"notes": ["They are fitted to E = −Σ J e·e over pairs of unit vectors, so a positive J favours parallel spins. There are 7 couplings, out to 9.3 Å, which take in those of longer bonds. Of the couplings, 4 are too small to tell from none, and taken as none. The fit misses the energies by 0.00 meV per spin, where those energies span 4.5 meV per spin.", "All of one atom's couplings add up to: Fe +2.29 meV. In such a sum each counts as positive where it favours this order. In the model, parallel spins lie 4.5 meV per spin above this order, with the structure held.", "Cooled in UppASD, the model ends in a spiral or canted state, 0.15 meV per spin below this order. That gain is 11.3% of the cooled state's energy. In that state the Fe–Fe pairs at 5.02 Å that are opposed in this order have a mean cosine of −0.36, and the Fe–Fe pairs at 5.29 Å that are parallel in this order have a mean cosine of −0.14.", "In a classical Monte Carlo (UppASD) the cooled state orders at 3.4 K, against 10.0 K in mean field. Since that state isn't the collinear order that was calculated, neither of its temperatures is given as a value. In one direction the order has next to no stiffness, so the Monte Carlo's figure depends much on the shape of the sample that was simulated, and isn't given as a value."]}, "run_times": {"this_property": ["r²SCAN+U single point, 16 runs (spin-polarised): from 6 s (16 atoms, 60 k-points) to 21 s (32 atoms, 30 k-points) on 16 vCPUs (AMD EPYC), summing to 3.2 min.", "r²SCAN+U single point, 4 runs (spin-polarised): from 9 s (16 atoms, 49 k-points) to 19 s (32 atoms, 25 k-points) on 4 vCPUs (AMD EPYC), summing to 52 s.", "UppASD, classical Heisenberg Monte Carlo temperature scan with the model's ground state (2 spins and 18 couplings per cell, supercells of some thousands of spins): 28 s on 16 vCPUs (Intel Xeon).", "Together these used 62 vCPU-minutes."]}}